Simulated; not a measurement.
{"formula": "Sc5Al3", "space_group": "I4/mmm", "property": "magnetic ordering temperature, exchange couplings and magnons", "method": {"name": "r²SCAN linear response, with a classical Monte Carlo", "program": "The DFT code and UppASD 6.0.2"}, "notes": ["The spins are turned slightly, with all the electrons free to relax, and the energy is mapped on E = −Σ J e·e over pairs of unit vectors, so a positive J favours parallel spins.", "The Curie–Weiss temperature is much rougher than an ordering temperature, and can have the wrong sign where couplings compete.", "A coupling's neighbours are the number of such pairs that an atom of its first site has, on average.", "An element's sites are numbered as they come in the structure.", "The remaining notes are on the crystal's structure and ground state.", "r²SCAN can give a metal moments that are too large, or that the real one lacks, and can choose the wrong order."], "caution": "Some of these results are doubtful; see the notes after them.", "values": {"neel_temperature_K": 183, "mean_field_temperature_K": 363, "curie_weiss_temperature_K": 246, "model_keeps_the_order": true, "magnon_bandwidth_meV": 649, "fastest_magnon_speed_km_per_s": 29, "mean_spins_with_what_they_induce_μB": {"Sc1": 1.13, "Sc2": 0.43}, "chief_couplings": [{"pair": "Sc1–Sc2", "distance_Å": 3.1, "neighbours": 8, "spins": "parallel", "J_meV": 25.3}, {"pair": "Sc2–Sc2", "distance_Å": 3.25, "neighbours": 4, "spins": "parallel", "J_meV": 7.9}, {"pair": "Sc2–Sc2", "distance_Å": 3.67, "neighbours": 1, "spins": "opposed", "J_meV": 0.7}, {"pair": "Sc2–Sc2", "distance_Å": 4.18, "neighbours": 1, "spins": "parallel", "J_meV": 3.8}, {"pair": "Sc2–Sc2", "distance_Å": 4.59, "neighbours": 2, "spins": "parallel", "J_meV": -3.9}, {"pair": "Sc2–Sc2", "distance_Å": 4.59, "neighbours": 2, "spins": "parallel", "J_meV": 0.5}, {"pair": "Sc2–Sc2", "distance_Å": 4.9, "neighbours": 4, "spins": "opposed", "J_meV": -2.4}, {"pair": "Sc2–Sc2", "distance_Å": 5.29, "neighbours": 4, "spins": "parallel", "J_meV": -2.1}, {"pair": "Sc1–Sc1", "distance_Å": 4.59, "neighbours": 4, "spins": "parallel", "J_meV": -7.2}, {"pair": "Sc1–Sc1", "distance_Å": 6.49, "neighbours": 4, "spins": "parallel", "J_meV": -6.7}]}, "structure": {"cell": {"a": 4.592, "c": 15.693}, "sites": [["Sc", "2a", 0, 0, 0], ["Sc", "8g", 0, 0.5, 0.1332], ["Al", "2b", 0, 0, 0.5], ["Al", "4e", 0, 0, 0.2479]], "relaxed_in": "r²SCAN", "starting_structure": "a calculated one from the Alexandria database"}, "ground_state": {"method": "r²SCAN", "program": "dft", "energy_above_hull_meV_per_atom": 41, "magnetic_order": "antiferromagnetic"}, "notes_on_the_results": {"notes": ["In this calculation it is a metal.", "All of one atom's couplings add up to: Sc1 +148, Sc2 +74.7 meV. In such a sum each counts as positive where it favours this order. The model fades them out between 12 and 24 Å, and each sum is of the faded ones, though the chief couplings are given whole. In the model, parallel spins lie 8.5 meV per spin above this order, with the structure held.", "In the model this order is stable against every small turn, so no spiral, canting or other order lies lower.", "Moments this small change their size as they turn, which the model leaves out, so the temperatures may be wrong by a factor of two or more. Couplings that oppose this order cancel 42% of those that favour it. The Monte Carlo's figure is sensitive to errors in that share.", "The magnons are from linear spin-wave theory without anisotropy. The long waves' speed in the slowest direction couldn't be settled. The higher magnons would be broadened by the electrons' spin flips. The model holds these small moments at a fixed size, so its magnons may be far off.", "The response is on a k-mesh of 288 points, with a smearing of 0.1 eV.", "A metal's distant couplings converge slowly. In our test on 142 metals of up to 16 atoms, by the force theorem, a k-mesh 1.5 times as fine, with the couplings faded out by 36 Å, changed the mean-field temperature by a median 1%. It changed those stiffnesses and magnon speeds that we would give as values by a median 3%, and one in ten by over 14%, and it reversed the order's stability against small turns in 9 of the metals."]}, "run_times": {"this_property": ["r²SCAN single point (16 atoms, 50 k-points, spin-polarised, light settings): 6 s on 4 vCPUs (AMD EPYC).", "r²SCAN single point with exchange couplings (16 atoms, 288 k-points, spin-polarised): 24 min on 16 vCPUs (Intel Xeon).", "UppASD, classical Heisenberg Monte Carlo temperature scan with the model's ground state and spin waves (10 spins and 8,802 couplings per cell, supercells of some thousands of spins): 7.1 min on 4 vCPUs (AMD EPYC).", "Together these used 7.0 vCPU-hours."]}}